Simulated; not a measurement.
{"property": "migration barrier, by several methods", "host": "GeO2", "host_structure": "α-quartz", "defect": "interstitial V", "charge": 2, "unpaired_electrons": 3, "definition": "The highest point of the lowest path that was found on which the guest can travel without end in at least one direction, counted from the defect's lowest form (a form is a relaxed local minimum), at a fixed charge and spin. As for diffusion in equilibrium, the path needn't pass through that form, though a guest that starts there has to get out of it first. The guest may take a host atom's site while that atom stays beside it (within 3.3 Å for the lowest form, unless the path has a lower one, and about 4.7 Å on the way, or 0.3 Å more in the larger cell). It leaves out the energy to form the defect, and any trapping at others. That path is r²SCAN's, for travel along [0 0 1]. A rough first look in r²SCAN tried the charges +5, +4, +3 and +2. This one was taken as the lowest of those over part of the gap. It needn't be the stable one at a given Fermi level.", "in_every_method": "The structures are r²SCAN's, in fixed supercells on the host's r²SCAN lattice, and the other methods' values are at those. A method shares the doubts of those that it builds on. There is no zero-point, thermal or spin–orbit term, and the two functionals have no added dispersion term. The number of unpaired electrons is held. A charged cell has a uniform background, and no correction, which would nearly cancel in a barrier.", "check_against_measurements": "The only measured barriers of interstitials in oxides were of H, Li and He in TiO₂, SnO₂ and In₂O₃. The methods agreed far better with each other than with those. The search can miss a lower form or path, which no later method would mend, and a measured barrier can include trapping or be along a harder direction.", "methods": [{"method": "r²SCAN", "program": "dft", "how": "Plane-wave PAW DFT, on the host's r²SCAN lattice, with the supercell fixed and all atoms free. Forms were relaxed from many starts and joined by climbing-image elastic bands, in r²SCAN at 420 eV, in 72 sites with one mean-value k-point. The search then went on from its low forms and hops in 243 sites with the Γ point. In all it took 133 relaxations and 105 bands in r²SCAN. r²SCAN's barrier is from single points on the deciding structures, at 520 eV with one mean-value k-point. Those runs were made earlier, and aren't among the times below.", "known_error": "It missed 5 measured barriers in oxides by 0.42 eV on average (at worst 1.16 too low).", "barrier_eV": 0.32}, {"method": "HSE06", "program": "dft", "how": "r²SCAN's value, plus the change from r²SCAN to HSE06 in self-consistent single points, in 72 sites at 520 eV with one mean-value k-point.", "known_error": "It missed 5 measured barriers in oxides by 0.44 eV on average (at worst 1.17 too low).", "barrier_eV": 0.29}, {"method": "RPA+ on r²SCAN's orbitals", "program": "dft", "how": "r²SCAN's value, plus the change from r²SCAN to exact exchange with random-phase correlation and a local short-range correction, evaluated once on r²SCAN's orbitals. That is for the whole cell of 72 sites at 500 eV, without the cores' correlation, at the one k-point (½, ½, 0).", "known_error": "It missed 5 measured barriers in oxides by 0.47 eV on average (at worst 1.16 too low). Another k-point moved its change by up to 0.24 eV in a test with a small gap, and by 0.03 or less in four others.", "barrier_eV": 0.27, "each_run_with_its_scf": ["20.9 minutes on 32 vCPUs, with 25 GiB", "21.4 minutes on 32 vCPUs, with 25 GiB"]}, {"method": "RPA+ on HSE06's orbitals", "program": "dft", "how": "HSE06's value, plus the change from HSE06 to exact exchange with random-phase correlation and a local short-range correction, evaluated once on HSE06's orbitals. That is for the whole cell of 72 sites at 500 eV, without the cores' correlation, at the one k-point (½, ½, 0).", "known_error": "It missed 5 measured barriers in oxides by 0.47 eV on average (at worst 1.16 too low). Other k-points moved its change by up to 0.05 eV in five hops in Si and Ge.", "barrier_eV": 0.27, "each_run_with_its_scf": ["27.5 minutes on 32 vCPUs, with 31 GiB", "28.0 minutes on 32 vCPUs, with 31 GiB"]}, {"method": "CCSD(T) embedded in RPA+", "program": "dft", "how": "The value in RPA+ on HSE06's orbitals, plus the change when coupled cluster with singles, doubles and perturbative triples replaces it for a region around the defect, in the same cell and at the same k-point. It keeps about 8 to 11 virtual natural orbitals for each occupied one, with an MP2 correction for more. The rest of the crystal stays in RPA+.", "known_error": "It missed 5 measured barriers in oxides by 0.46 eV on average (at worst 1.13 too low). A larger region or more virtual orbitals moved it by up to 0.03 eV in five simple closed-shell hops.", "why_null": "It wasn't run, since a region of whole shells, with all the nearest neighbours of the atoms that change, would have over about 33 occupied orbitals, the limit that was set for these machines' memory.", "barrier_eV": null}], "structures": {"about": "r²SCAN's places in the smaller cell, in Å, of the atoms near the change, at the minimum and then at the saddle, where like atoms are paired by nearness. The saddle needn't lie beside the minimum, so the arrows needn't show a single hop, and an atom's periodic image may be nearer to the guest than the place that is shown.", "unit_cell_ang": [[4.986, 0.0, 0.0], [-2.493, 4.318, 0.0], [0.0, 0.0, 5.677]], "supercell_ang": [[9.973, 0.0, 0.0], [-4.986, 8.637, 0.0], [0.0, 0.0, 11.354]], "atoms": ["V 0.00 0.00 0.00 → 0.55 -0.98 0.63", "O 2.09 0.04 0.45 → 2.29 0.02 0.36", "O -1.08 -1.78 -0.46 → -1.06 -1.85 -0.28", "O -0.89 -0.71 1.90 → -0.94 -0.89 2.13", "O 1.97 -2.59 1.45 → 2.01 -2.32 1.45", "O -0.23 1.67 1.32 → -0.38 1.53 1.37", "O -1.33 1.03 -1.33 → -1.14 1.11 -1.35", "O 1.05 0.42 -1.90 → 1.31 0.34 -2.23", "Ge 2.31 1.21 -0.90 → 2.28 1.17 -1.04", "Ge -2.21 -1.40 0.90 → -2.26 -1.38 0.98", "Ge 3.09 -1.34 0.98 → 3.38 -1.27 0.97", "O 1.25 -3.00 -1.45 → 1.19 -2.96 -1.41", "Ge -0.37 0.71 2.84 → -0.39 0.66 2.90", "Ge -0.44 0.67 -2.84 → -0.32 0.60 -2.83", "Ge -0.39 -3.34 -0.98 → -0.46 -3.38 -1.03", "O 1.23 0.35 3.41 → 1.26 0.32 3.37", "O 1.74 2.76 -0.37 → 1.58 2.63 -0.44", "O -3.27 -0.13 0.37 → -3.15 -0.03 0.40"]}, "run_times": ["r²SCAN single point, in the DFT code, 2 runs (73 atoms): 16 to 17 s each on 16 vCPUs (AMD EPYC).", "HSE06 single point, in the DFT code, 2 runs (73 atoms): 74 to 103 s each on 16 vCPUs (AMD EPYC).", "RPA+ single point on r²SCAN's orbitals, in the DFT code, 2 runs (73 atoms): 1,255 to 1,287 s each on 32 vCPUs (AMD EPYC).", "RPA+ single point on HSE06's orbitals, in the DFT code, 2 runs (73 atoms): 1,652 to 1,683 s each on 32 vCPUs (AMD EPYC)."]}